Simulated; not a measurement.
{"formula": "Tl2SiSe3", "space_group": "P-1", "property": "effective masses", "method": {"name": "r²SCAN+rVV10 without spin–orbit coupling or phonons, as the bare bands' conductivity masses, averaged over each edge's carriers at 300 K", "program": "The DFT code and BoltzTraP2 26.3.1", "known_error": "In our tests against HSE06 with spin–orbit coupling, r²SCAN's mean masses were 8% off for the electrons of 12 semiconductors and 13% off for the holes of nine, which were mostly too light."}, "notes": ["A carrier's mass is the harmonic mean over directions.", "The distance to the next band is the least at one k-point, among the states within 0.1 eV of the edge.", "Spin–orbit coupling on its heavy atoms can change the masses markedly.", "Coordinates of k are in the reciprocal axes of the conventional cell.", "The remaining notes are on the crystal's structure and ground state.", "The gap in r²SCAN+rVV10 is typically 20 to 30% too narrow, by our tests."], "values": {"electron_mass_mₑ": 0.47, "electron_masses_by_direction_mₑ": {"at 13° from [10−1]": 0.26, "at 6° from [111]": 0.64, "at 11° from b": 0.92}, "electron_density_of_states_mass_mₑ": 0.81, "effective_density_of_conduction_states_at_300_K_per_cm3": 1.8e+19, "conduction_bottom_at": "near k = (0.23, 0.04, −0.53)", "distance_to_the_next_conduction_band_eV": 0.66, "hole_mass_mₑ": 0.83, "hole_masses_by_direction_mₑ": {"at 15° from b": 0.49, "at 21° from [10−1]": 0.74, "at 19° from the normal to the bc plane": 4.4}, "hole_density_of_states_mass_mₑ": 1.6, "effective_density_of_valence_states_at_300_K_per_cm3": 4.9e+19, "valence_top_at": "near k = (0.59, −0.43, 0.03)", "distance_to_the_next_valence_band_eV": 0.02}, "structure": {"cell": {"a": 6.802, "b": 6.878, "c": 8.693, "alpha": 111.47, "beta": 91.04, "gamma": 112.92}, "sites": [["Tl", "2i", 0.0598, 0.3888, 0.1686], ["Tl", "2i", 0.3216, 0.2461, 0.6048], ["Si", "2i", 0.4537, 0.0681, 0.1814], ["Se", "2i", 0.1145, 0.984, 0.2299], ["Se", "2i", 0.2849, 0.7407, 0.59], ["Se", "2i", 0.4733, 0.7358, 0.9947]], "relaxed_in": "r²SCAN+rVV10", "starting_structure": "a calculated one from the Materials Project"}, "ground_state": {"method": "r²SCAN+rVV10", "program": "dft", "energy_above_hull_meV_per_atom": 0, "magnetic_order": "none"}, "run_times": {"this_property": ["r²SCAN+rVV10 single point with band energies, 5 runs (12 atoms, 36 k-points): from 12 s (bands at 85 k-points) to 22 s (bands at 320 k-points) on 16 vCPUs (AMD EPYC), summing to 95 s.", "r²SCAN+rVV10 single point with band energies (12 atoms, 36 k-points, bands at 2 k-points): 14 s on 4 vCPUs (AMD EPYC).", "BoltzTraP2, band interpolation and Boltzmann transport (12 atoms, 5 bands, 576 irreducible k-points): 10 s on 4 vCPUs (AMD EPYC).", "Together these used 27 vCPU-minutes."]}}